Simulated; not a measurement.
{"film": "amorphous In–Ga–Zn oxide (In:Ga:Zn = 5:1:6)", "defect": "an oxygen vacancy", "method": "Plane-wave PAW DFT in VASP 6.6.1, with the potentials In_d, Ga_d_GW, Zn, O and H, at 450 eV, in a periodic amorphous cell of about 72 metal atoms, made self-consistent at the one k-point (¼, ¼, ¼). Each run begins with a rough one in PBEsol, which in a charged cell gives a BRMIX warning, as it starts from neutral atoms. Every run is a single point at a structure that r²SCAN relaxed in our DFT code, in a cell that a learned potential had quenched. A defect's structure is a minimum from a search about one site. It needn't be the lowest there, nor its charge the stable one. The cell has one defect for about 100 O, and a uniform background cancels any charge. Its O are matched to the perfect film's by the least movement, which also names any vacant site, and a distance from the defect is from the nearest of that site and its H. r²SCAN and LAK are meta-GGAs, and HSE06 is a screened hybrid. A quadrupole coupling, as NMR sees it, is C_Q = eQV_zz/h, where V_zz is the largest principal value in size of the electric field gradient at the nucleus, with the atoms at rest and no spin. η is that tensor's asymmetry, from 0 to 1, and near 1 the sign of C_Q means little. Q is 2.85783 for ²H, −25.58 for ¹⁷O, 772 for ¹¹⁵In, 107 for ⁷¹Ga and 122 for ⁶⁷Zn, in mb (Pyykkö, Mol. Phys. 116, 1328, 2018), the last good to 8%. The cores are frozen, so their polarisation is left out. The atoms described are any H, any hydroxyl's O, the nearest metal to any H on metal and, where electrons are trapped, the nearby metal or pair of metals whose spheres gain most s electrons in r²SCAN. Beside an H, those must also match the metals that hold the electrons in our DFT code. If that leaves no O or no metal, the most changed one is added, which is that within 4 Å whose 1s level the defect moves most, up or down. In, Ga and Zn count as bonded to O within 2.65, 2.35 and 2.5 Å, and to H within 2.45, 2.2 and 2.25, and H to O within 1.3.", "film's_making": "The film is modelled by 7 cubic, periodic and stoichiometric cells of 162 atoms, with no surface and no hydrogen of their own. A learned potential cooled each from a melt, at 10 K/ps from 1,900 to 700 K, at no pressure. 1 more of this film's cells was dropped for beginning to crystallise. r²SCAN relaxed the cells to zero pressure, though a cube keeps a shear stress of about 1 GPa, and aged them: it put a vacancy (neutral, and +2) or a proton at each O, or a hydride beside each metal atom, relaxed, undid that and relaxed again, and kept any form that was over 0.04 eV lower with no O–O or metal–metal bond. A wider search can still find lower ones. A sputtered or ALD film isn't made so, and its structure may differ.", "known_errors": "Against PySCF's r²SCAN with all electrons in 11 small molecules, the gradients at In, Ga and Zn were on average 10 to 12% too small with the usual potentials, and 2 to 4% with semicore ones, which free the next s and p shells. With either they were about 4% too small at O, and 3% too large at H. In four cells of amorphous InGaZnO₄, semicore potentials raised In's by 10%, Ga's by 9% and Zn's by 4%. No value here is corrected for that. In five defects' cells with the usual potentials, a cutoff of 600 eV or four k-points moved an element's in r²SCAN by under 1% on average. No larger cell was tried, and no second code has repeated a film.", "lab_check": "Against seven measured couplings of Zn, Ga and O in crystalline oxides and hydroxides, r²SCAN's median miss was 20%, which misses our bar of 15%, LAK's 20% and HSE06's 18%. r²SCAN's were 20 to 26% too small at three Ga, 43% at the one Zn, and up to 17% too large at three O. With semicore potentials, which we tried afterwards, its median miss was 18%. We found none at In or H, or in a film.", "series": "Quadrupole couplings: oxygen vacancies in amorphous In–Ga–Zn oxide (In:Ga:Zn = 5:1:6)", "cell": {"name": "cell 5, site 148", "atoms_with_no_defect": "In30 Ga6 Zn36 O90", "side_Å": 12.78, "film's_density_g/cm³": 6.14}, "charge": "0", "metals_about_the_vacant_site_in_the_perfect_film": "In2Zn2", "atoms_within_4_Å_of_the_defect_or_described_below,_by_their_numbers_in_this_cell,_xyz_in_Å": "the vacant site: 0.00 0.00 0.00; In 19: -1.42 -0.55 -0.98; O 147: 1.50 0.32 1.11; In 26: 1.54 -0.97 -0.58; Zn 68: 0.52 1.94 0.30; Zn 38: 0.35 -0.52 2.49; O 140: 0.56 2.22 -1.81; O 148: -1.56 -0.17 2.50; O 132: 0.84 -2.91 -0.48; O 91: -1.19 2.84 0.45; O 128: -3.17 0.35 -0.02; O 151: 1.77 -0.49 -2.65; O 111: -2.44 -2.38 -0.98; O 122: 1.10 -2.34 2.49; O 107: -1.89 -0.47 -3.02; Ga 30: 1.30 1.21 -3.20; O 114: 2.13 2.90 0.76; Ga 31: 3.06 1.31 1.59; Zn 40: -2.94 2.06 1.04; O 152: 0.09 2.26 3.01; Ga 34: 0.82 -3.63 1.19; O 130: 3.55 -1.72 -0.35", "about_this_form": ["In r²SCAN this form's highest filled level lies 0.3 to 0.7 eV under the conduction edge. "], "nuclei": [{"nucleus": "¹⁷O of atom 122", "is": "the most changed O within 4 Å", "neighbours_(and_how_many_O_each_metal_has)": "Ga at 1.85 Å (4 O), Zn at 1.97 Å (4 O), Zn at 2.10 Å (4 O), In at 2.24 Å (6 O)", "from_the_defect_Å": 3.59, "in_the_perfect_film": "Ga at 1.83 Å (4 O), Zn at 1.98 Å (5 O), In at 2.14 Å (6 O), Zn at 2.35 Å (5 O)", "moved_from_there_Å": 0.23, "in_the_perfect_film_in_r²SCAN": {"C_Q_MHz": -3.07, "η": 0.76}, "C_Q_MHz": {"r²SCAN": -2.4, "LAK": -2.26, "HSE06": -2.55}, "η": {"r²SCAN": 0.4, "LAK": 0.38, "HSE06": 0.43}}, {"nucleus": "¹¹⁵In of atom 19", "is": "a metal with a share of the trapped electrons", "neighbours": "O at 2.10, 2.10 and 2.19 Å; nearest metal In at 3.02 Å", "from_the_defect_Å": 1.81, "in_the_perfect_film": "O at 2.03, 2.03, 2.05 and 2.10 Å; nearest metal Zn at 3.31 Å", "moved_from_there_Å": 0.25, "s_electrons_gained_in_r²SCAN": 0.14, "in_the_perfect_film_in_r²SCAN": {"C_Q_MHz": -180, "η": 0.72}, "C_Q_MHz": {"r²SCAN": -279, "LAK": -297, "HSE06": -304}, "η": {"r²SCAN": 0.45, "LAK": 0.41, "HSE06": 0.44}}, {"nucleus": "¹¹⁵In of atom 26", "is": "a metal with a share of the trapped electrons", "neighbours": "O at 2.07, 2.12, 2.14 and 2.16 Å; nearest metal In at 3.02 Å", "from_the_defect_Å": 1.91, "in_the_perfect_film": "O at 2.07, 2.11, 2.12, 2.12 and 2.14 Å; nearest metal Zn at 3.13 Å", "moved_from_there_Å": 0.32, "s_electrons_gained_in_r²SCAN": 0.05, "in_the_perfect_film_in_r²SCAN": {"C_Q_MHz": 160, "η": 0.86}, "C_Q_MHz": {"r²SCAN": 85, "LAK": 89, "HSE06": 93}, "η": {"r²SCAN": 0.78, "LAK": 0.71, "HSE06": 0.77}}], "other_atoms_within_4_Å": {"columns": "the atom (and its neighbours), its distance from the defect in Å, C_Q in MHz in the perfect film in r²SCAN, the same here in r²SCAN, LAK and HSE06, and η here in r²SCAN", "rows": ["O 147 (InGaZn2) 1.89 2.50 1.67 1.56 1.73 0.21", "Zn 68 (4 O) 2.04 24.8 -23.6 -24.0 -24.4 0.46", "Zn 38 (4 O, was 5 O) 2.57 -23.0 13.7 14.1 14.0 0.77", "O 140 (InGaZn2) 2.92 -3.89 -3.49 -3.32 -3.70 0.42", "O 148 (InGaZn) 2.95 4.61 4.56 4.35 4.69 0.26", "O 132 (In2Ga) 3.07 4.54 4.62 4.29 4.82 0.44", "O 91 (In2Zn2) 3.11 2.50 2.20 2.04 2.35 0.26", "O 128 (In3Zn) 3.19 1.80 -1.42 -1.35 -1.52 0.88", "O 151 (InGa2) 3.23 4.35 4.06 3.74 4.23 0.34", "O 111 (InZn2) 3.55 4.17 2.66 2.43 2.86 0.70", "O 107 (In3) 3.60 4.61 4.35 3.98 4.57 0.27", "Ga 30 (4 O) 3.66 -10.3 -10.8 -10.8 -11.4 0.71", "O 114 (GaZn3) 3.68 -2.51 -1.81 -1.67 -1.89 0.21", "Ga 31 (5 O) 3.69 12.4 -10.6 -10.7 -10.8 0.52", "Zn 40 (4 O) 3.73 16.0 18.1 18.5 18.3 0.60", "O 152 (InGaZn) 3.77 3.37 3.79 3.59 3.97 0.60", "Ga 34 (4 O) 3.91 6.0 -8.9 -8.9 -9.3 0.62", "O 130 (In2Zn) 3.96 4.22 4.84 4.55 5.10 0.48"]}, "run_times": ["r²SCAN ground state, with core levels and field gradients, in VASP, 2 runs (161 to 162 atoms): 504 to 530 s each on 16 vCPUs (Intel Xeon).", "LAK ground state, with core levels and field gradients, in VASP (161 atoms): 614 s on 16 vCPUs (Intel Xeon).", "HSE06 ground state, with core levels and field gradients, in VASP (161 atoms): 2,427 s on 16 vCPUs (Intel Xeon)."]}